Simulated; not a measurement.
{"formula": "Ti2CoGa2", "space_group": "I4_1/amd", "property": "Bader charges", "method": {"name": "r²SCAN, with Bader's analysis of the density", "program": "our DFT code", "known_error": "In our tests on over 100 crystals, our DFT code's and VASP's mean charges of an element differed by 0.01 e in the median, and by about 0.3 e at most, in perchlorates, where our DFT code's match a calculation with all the electrons."}, "notes": ["A Bader charge is not an oxidation state: in a salt it's usually smaller, and in an alloy it also counts how the atoms share the space.", "Our own script averages the atoms' charges, and gives any maximum of the density on a bond between two like atoms of a non-metal or metalloid to those atoms.", "Electrons between the atoms, as in an electride, count as an atom's unless the density has a maximum there.", "The remaining notes are on the crystal's structure and ground state.", "r²SCAN puts the magnetic metals Cr, Fe and Co too low in energy beside many of their compounds, so one that has been made can seem unstable, most of all where that element is among its competing phases."], "caution": "The crystal's structure or ground state is in some doubt; see the notes after the results.", "values": {"mean_charges_e": {"Ti": 1.24, "Co": -1.13, "Ga": -0.68}, "mean_basin_volumes_Å3": {"Ti": 11.1, "Co": 16.1, "Ga": 18.5}}, "structure": {"origin_choice": 2, "cell": {"a": 4.09, "c": 18.023}, "sites": [["Ti", "8e", 0, 0.25, 0.0537], ["Co", "4a", 0, 0.75, 0.125], ["Ga", "8e", 0, 0.25, 0.2021]], "relaxed_in": "r²SCAN", "starting_structure": "a calculated one from the Alexandria database"}, "ground_state": {"method": "r²SCAN", "program": "our DFT code", "energy_above_hull_meV_per_atom": 65, "magnetic_order": "ferromagnetic"}, "notes_on_the_results": {"notes": ["The remaining notes are on the crystal's structure and ground state.", "DFT often gives a metal weak moments that the real one lacks, so this one's may not be real."]}, "run_times": {"this_property": ["Our DFT code, r²SCAN single point with Bader charges (10 atoms, 576 k-points, spin-polarised): 1.8 min on 4 vCPUs (AMD EPYC)."]}}